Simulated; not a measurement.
{"formula": "La2Au5Al5", "space_group": "Pmmm", "property": "Mössbauer parameters", "of": {"nucleus": "197Au"}, "method": {"name": "r²SCAN", "program": "dft", "known_error": "Those of linear gold(I) were 11 to 38% too small, and those of square-planar gold(III) up to 1.9 mm/s off, most of all where the measured one is near zero."}, "notes": ["Spin–orbit coupling is left out, which can move the gradients at and beside Au. In our tests it moved some heavy elements' by next to nothing, and Bi's in Bi₂Se₃ by over half.", "The line was fitted to shifts from −1.47 to +2.45 mm/s, so one outside that range may be further off."], "caution": "Some of these results are doubtful; see the notes after them.", "structure": {"cell": {"a": 4.362, "b": 5.533, "c": 9.838}, "sites": [["La", "1a", 0, 0, 0], ["La", "1g", 0, 0.5, 0.5], ["Au", "1d", 0.5, 0, 0.5], ["Au", "2q", 0, 0, 0.3159], ["Au", "2r", 0, 0.5, 0.1663], ["Al", "1f", 0.5, 0.5, 0], ["Al", "4v", 0.5, 0.2531, 0.2572]], "relaxed_in": "r²SCAN", "starting_structure": "a guess, made by putting other elements into a known structure and scaling its cell"}, "values": {"sites": {"Au1": {"isomer_shift_mm_per_s": null, "quadrupole_splitting_mm_per_s": -0.79, "Vzz_1e21_V_per_m2": -7.43, "asymmetry": 0.18, "Vzz_axis": "along a"}, "Au2": {"isomer_shift_mm_per_s": null, "quadrupole_splitting_mm_per_s": -1.8, "Vzz_1e21_V_per_m2": -17.0, "asymmetry": 0.03, "Vzz_axis": "along a"}, "Au3": {"isomer_shift_mm_per_s": null, "quadrupole_splitting_mm_per_s": -1.58, "Vzz_1e21_V_per_m2": -14.9, "asymmetry": 0.04, "Vzz_axis": "along a"}}}, "ground_state": {"method": "r²SCAN", "program": "dft", "energy_above_hull_meV_per_atom": 57, "magnetic_order": "none"}, "notes_on_the_results": {"notes": ["The parameters are for atoms at rest. Velocities are for the γ ray of 77.3 keV. The splitting has the sign of eQVzz, for the ground level's tabulated quadrupole moment Q of +547 mb (Stone, IAEA, INDC(NDS)-0833, 2021). A site's number counts its element's sites in the structure's order.", "At Au1 the isomer shift comes out as +2.33 mm/s.", "At Au1, a coarser mesh of k-points changes the quadrupole splitting by 0.05 mm/s.", "At Au2 the isomer shift comes out as +3.93 mm/s.", "At Au3 the isomer shift comes out as +4.10 mm/s.", "By Löwdin's projections in the DFT code, Au1's d orbitals hold 9.62 electrons, and dxy + dx²−y² − (dxz + dyz)/2 − dz² is −0.05, with z along the axis of Vzz; Au2's d orbitals hold 9.59 electrons, and dxy + dx²−y² − (dxz + dyz)/2 − dz² is +0.05, with z along the axis of Vzz; Au3's d orbitals hold 9.57 electrons, and dxy + dx²−y² − (dxz + dyz)/2 − dz² is +0.05, with z along the axis of Vzz. These counts move charge from anions to cations, so they compare only between sites with like neighbours, and to about 0.03 electron. A positive imbalance makes Vzz more positive, but uneven p orbitals, which aren't counted, often outweigh it.", "The isomer shift is against a source in Pt, from the density at the nucleus by a straight line that is fitted to the measured shifts of 12 sites. It misses those by nearly a fifth of their range, so the shift isn't given as a value."]}, "run_times": {"this_property": ["r²SCAN single point with electric field gradients (12 atoms, 792 k-points): 1.7 min on 4 vCPUs (Intel Xeon).", "r²SCAN single point with electric field gradients on a coarser k-mesh as a check (12 atoms, 360 k-points): 24 s on 4 vCPUs (Intel Xeon).", "r²SCAN single point (12 atoms, 360 k-points): 36 s on 4 vCPUs (AMD EPYC).", "Together these used 11 vCPU-minutes."]}}